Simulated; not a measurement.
{"formula": "SrCuAu4Ga2", "space_group": "R-3m", "property": "Bader charges", "method": {"name": "r²SCAN, with Bader's analysis of the density", "program": "our DFT code", "known_error": "In our tests on over 100 crystals, our DFT code's and VASP's mean charges of an element differed by 0.01 e in the median, and by about 0.3 e at most, in perchlorates, where our DFT code's match a calculation with all the electrons."}, "notes": ["Sites are numbered by element in the order of the structure's list, and are given only where an element's atoms differ by 0.05 e or more.", "A Bader charge is not an oxidation state: in a salt it's usually smaller, and in an alloy it also counts how the atoms share the space.", "Our own script averages the atoms' charges, and gives any maximum of the density on a bond between two like atoms of a non-metal or metalloid to those atoms.", "Electrons between the atoms, as in an electride, count as an atom's unless the density has a maximum there.", "The values leave out spin–orbit coupling."], "values": {"mean_charges_e": {"Sr": 1.45, "Cu": 0.35, "Au": -0.73, "Ga": 0.55}, "charges_of_unlike_sites_e": {"Au1": -0.46, "Au2": -0.99}, "mean_basin_volumes_Å3": {"Sr": 19.4, "Cu": 10.9, "Au": 23.8, "Ga": 15.5}}, "structure": {"cell": {"a": 4.405, "c": 27.949}, "sites": [["Sr", "3a", 0, 0, 0], ["Cu", "3b", 0, 0, 0.5], ["Au", "6c", 0, 0, 0.1391], ["Au", "6c", 0, 0, 0.4064], ["Ga", "6c", 0, 0, 0.2413]], "relaxed_in": "r²SCAN", "starting_structure": "a calculated one from the Alexandria database"}, "ground_state": {"method": "r²SCAN", "program": "our DFT code", "energy_above_hull_meV_per_atom": 94, "magnetic_order": "none"}, "run_times": {"this_property": ["Our DFT code, r²SCAN single point with Bader charges (8 atoms, 722 k-points): 30 s on 4 vCPUs (AMD EPYC)."]}}